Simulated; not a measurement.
{"formula": "CaBi2O4", "space_group": "R-3m", "property": "refractive index and optical absorption", "method": {"name": "r²SCAN+rVV10 by independent particles, moved to HSE06's gap, without excitons, local fields, phonons or spin–orbit coupling", "program": "dft", "known_error": "In our tests on 54 crystals with direct gaps over 1.2 eV, it missed the refractive index measured below the gap by 3% on average, while Abbe numbers were about a quarter too high, and absorption near the edge was often only half the measured."}, "notes": ["Local fields would lower the index and the absorption most for light polarised perpendicular to its layers. In our tests on four layered semiconductors, that index less the one within the layers was 0.2 to 0.6 too high, so a large birefringence may be half the real one, and a small one many times too small or of the wrong sign. If p, d or f levels of Bi form a band edge, spin–orbit coupling mixes them, which can brighten a weak or forbidden transition, though not one that parity forbids.", "The onsets share the error of HSE06's gap. In our tests on 150 semiconductors to which it gave 1 to 4 eV, HSE06 missed the measured gap by 0.3 eV on average, and was up to about 1 eV too narrow in ionic ones.", "Coordinates of k are in the reciprocal axes of the conventional cell.", "The remaining notes are on the crystal's structure and ground state.", "Without spin–orbit coupling, a wide gap in r²SCAN+rVV10 of an oxide of Bi is typically within about 10% of the measured edge of absorption."], "structure": {"cell": {"a": 3.912, "c": 28.759}, "sites": [["Ca", "3a", 0, 0, 0], ["Bi", "6c", 0, 0, 0.2301], ["O", "6c", 0, 0, 0.0994], ["O", "6c", 0, 0, 0.2997]], "relaxed_in": "r²SCAN+rVV10", "starting_structure": "a calculated one from the Alexandria database"}, "values": {"refractive_index_at_long_wavelengths": 2.14, "electronic_permittivity": 4.6, "refractive_index_at_589_nm": 2.24, "refractive_index_at_589_nm_by_polarisation": {"across c": 2.28, "along c": 2.16}, "birefringence_at_long_wavelengths": 0.091, "birefringence_at_589_nm": 0.114, "abbe_number": 15, "onset_of_direct_absorption_at_1_per_μm_eV": 3.48, "onset_above_band_gap_eV": 0.27, "onset_of_direct_absorption_at_10_per_μm_eV": 3.59, "direct_absorption_at_589_nm_per_μm": 0, "efficiency_of_an_ideal_solar_cell_0.5_μm_thick_by_direct_absorption_percent": 1.2}, "ground_state": {"method": "r²SCAN+rVV10", "program": "dft", "energy_above_hull_meV_per_atom": 99, "magnetic_order": "none"}, "notes_on_the_results": {"notes": ["Every transition is moved up by 0.79 eV, which makes the least direct gap 3.48 eV, as in HSE06. The band gap in HSE06 is 3.21 eV, and without phonons nothing is absorbed between the two.", "The transition across r²SCAN+rVV10's least direct gap, at the zone-boundary point k = (0.5, 0, 0.5), is weak: its Kane energy 2|p|²/m is 0.68 eV, as a mean over polarisations (0.53 across c and 0.99 along c). The first transition at that point whose mean Kane energy is 1 eV or more lies 1.97 eV higher.", "Up to 10 eV, the mean ε₂, smoothed by 0.1 eV, has 5 peaks, of which the lowest in energy and the most prominent are 2.3 at 4.2 eV, 5.9 at 5.0 eV, 5.7 at 6.5 eV and 6.2 at 8.5 eV.", "Spin–orbit coupling, which is left out, narrows the band gap by 0.09 eV, but hardly changes the least direct one.", "The remaining notes are on the crystal's structure and ground state.", "The crystal lies 99 meV per atom above another structure of this formula, one from the Materials Project in space group C2/c."]}, "run_times": {"this_property": ["HSE06 single point with band energies (7 atoms, 100 k-points, bands at 4 k-points): 15 s on 16 vCPUs (AMD EPYC).", "r²SCAN+rVV10 single point with independent-particle optics (7 atoms, 144 k-points, 63 bands, k·p interpolation between the k-points): 24 s on 4 vCPUs (AMD EPYC).", "r²SCAN+rVV10 single point with independent-particle optics (7 atoms, 144 k-points, 1 k-point for the optics, 18 empty bands): 12 s on 4 vCPUs (Intel Xeon).", "Together these used 6.4 vCPU-minutes."]}}